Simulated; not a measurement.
{"formula": "Pb2Sb2O7", "space_group": "Ima2", "property": "Seebeck coefficient against doping and temperature", "of": {"carriers": "holes"}, "method": {"name": "Boltzmann equation at a constant relaxation time, on HSE06's bands with spin–orbit coupling, as our own script fitted them to its levels and r²SCAN's", "program": "The DFT code and BoltzTraP2 26.3.1", "known_error": "In our only tests with gaps over 1 eV in r²SCAN, on three oxides and TiCoSb, whose gaps reach 2.2 eV, it fell short of all 14 measured coefficients, typically by a third."}, "notes": ["BoltzTraP2 interpolated the bands from 148 k-points that symmetry leaves distinct, and misses further points near the edges by about 2 meV.", "Each mass is that of one parabolic band with as many holes and the same conductivity or Seebeck coefficient.", "The values without an axis are for grains of all orientations side by side.", "While one sign of carrier conducts, the coefficient depends on how the relaxation time changes with energy, and not on its length. The second set of values has scattering in proportion to the density of states, which in doped crystals missed measurements by more, nearly always falling short, and sometimes had the wrong sign.", "Doping only moves the Fermi level in the static crystal's bands, which is crude at 10²¹ per cm³. Phonon drag and polarons are left out, and whether the crystal can be so doped or so heated isn't calculated.", "The remaining notes are on the crystal's structure and ground state.", "The gap in r²SCAN is typically 20 to 30% too narrow, by our tests."], "caution": "Some of these results are doubtful; see the notes after them.", "structure": {"cell": {"a": 10.47, "b": 7.903, "c": 7.505}, "sites": [["Pb", "4a", 0, 0, 0], ["Pb", "4b", 0.25, 0.2072, 0.2797], ["Sb", "4a", 0, 0, 0.5134], ["Sb", "4b", 0.25, 0.7477, 0.2613], ["O", "4b", 0.25, 0.6587, 0.5122], ["O", "8c", 0.0891, 0.2136, 0.5063], ["O", "8c", 0.1159, 0.577, 0.2132], ["O", "8c", 0.1215, 0.572, 0.8142]], "relaxed_in": "r²SCAN", "starting_structure": "a calculated one from the Materials Project"}, "values": {"net_doping_per_cm3": [1e+18, 1e+19, 1e+20, 1e+21], "seebeck_coefficient_microvolt_per_K": {"300 K": [728, 530, 332, 140], "600 K": [788, 590, 392, 194], "900 K": [817, 619, 420, 221]}, "seebeck_coefficient_with_scattering_by_density_of_states_microvolt_per_K": {"300 K": [677, 479, 284, 108], "600 K": [766, 568, 370, 180], "900 K": [814, 617, 419, 225]}, "seebeck_coefficient_by_axis_microvolt_per_K": {"a": {"300 K": [723, 525, 327, 139], "600 K": [800, 602, 404, 210], "900 K": [836, 638, 439, 242]}, "b": {"300 K": [726, 528, 330, 133], "600 K": [773, 574, 376, 175], "900 K": [798, 600, 401, 200]}, "c": {"300 K": [737, 539, 342, 159], "600 K": [821, 622, 424, 230], "900 K": [844, 646, 448, 248]}}, "conductivity_over_relaxation_time_1e18_per_ohm_m_s": {"300 K": [0.0074, 0.074, 0.73, 6.3], "600 K": [0.005, 0.05, 0.49, 4.5], "900 K": [0.0038, 0.038, 0.38, 3.5]}, "conductivity_over_relaxation_time_by_axis_1e18_per_ohm_m_s": {"a": {"300 K": [0.0028, 0.028, 0.28, 2.3], "600 K": [0.0019, 0.019, 0.19, 1.8], "900 K": [0.0016, 0.016, 0.16, 1.5]}, "b": {"300 K": [0.015, 0.15, 1.5, 13], "600 K": [0.0092, 0.092, 0.9, 8.0], "900 K": [0.0064, 0.064, 0.64, 5.8]}, "c": {"300 K": [0.0047, 0.047, 0.46, 4.0], "600 K": [0.0038, 0.038, 0.38, 3.6], "900 K": [0.0033, 0.033, 0.33, 3.2]}}, "fermi_level_below_the_valence_band_top_eV": {"300 K": [-0.16, -0.1, -0.04, 0.03], "600 K": [-0.38, -0.26, -0.14, -0.01], "900 K": [-0.61, -0.43, -0.25, -0.07]}, "conductivity_mass_in_electron_masses": {"300 K": [3.8, 3.8, 3.9, 4.5], "600 K": [5.7, 5.7, 5.7, 6.3], "900 K": [7.5, 7.5, 7.5, 8.1]}, "seebeck_mass_in_electron_masses": {"300 K": [6.2, 6.2, 6.1, 5.5], "600 K": [4.9, 4.9, 4.9, 4.6], "900 K": [4.1, 4.1, 4.1, 3.8]}, "highest_power_factor_over_relaxation_time_1e10_W_per_m_K2_s": {"300 K": 13, "600 K": 17, "900 K": 17}, "doping_at_that_power_factor_per_cm3": {"300 K": 6e+20, "600 K": 1e+21, "900 K": 1e+21}, "seebeck_coefficient_at_that_power_factor_microvolt_per_K": {"300 K": 183, "600 K": 194, "900 K": 221}, "gap_of_these_bands_eV": 3.12}, "ground_state": {"method": "r²SCAN", "program": "dft", "energy_above_hull_meV_per_atom": 4, "magnetic_order": "none"}, "notes_on_the_results": {"notes": ["The bands are r²SCAN's, corrected by a fit to HSE06's own levels at 36 k-points. Near the edges the fit misses a point that is left out of it by about 3 meV, on average.", "The bands have a gap of 3.12 eV, against a gap of 2.36 eV in r²SCAN with spin–orbit coupling.", "Within 0.3 eV of their top, the valence bands have maxima at a point near k = (0.02, 0, 0.28) (2 valleys), at the zone-boundary point k = (1, 0, 0) (one valley, 0.01 eV lower), at the zone-boundary point k = (0.5, 0, 0.5) (2 valleys, 0.10 eV lower), at a point near k = (0.57, 0, 0) (2 valleys, 0.14 eV lower) and further off at other points. Here k is in the reciprocal axes of the conventional cell. Valleys with a barrier of under 15 meV between them count as one.", "The highest power factor is sought among the dopings of 10¹⁷ to 10²¹ per cm³ that give the coefficient the carriers' own sign, and leave the Fermi level within 0.5 eV of the gap. At 600 and 900 K it is still rising at one of those limits."]}, "run_times": {"this_property": ["r²SCAN+SOC single point with band energies, 7 runs (22 atoms, 3×3×3 k-mesh): from 17 s (bands at 4 k-points) to 71 s (bands at 53 k-points) on 16 vCPUs (Intel Xeon), summing to 4.2 min.", "Gaussian-process model of a hybrid's correction to the bands, 3 runs: 2 s each on 4 vCPUs (Intel Xeon), summing to 6 s.", "HSE06+SOC single point with band energies, 4 runs (22 atoms, 16 k-points, light settings): from 2.4 min (bands at 9 k-points) to 2.7 min (bands at 6 k-points) on 32 vCPUs (Intel Xeon), summing to 10 min.", "BoltzTraP2, band interpolation and Boltzmann transport (22 atoms, 14 bands, 148 irreducible k-points): 5 s on 4 vCPUs (Intel Xeon).", "BoltzTraP2, band interpolation and search for valleys (22 atoms, 14 bands, 148 irreducible k-points): 3 s on 4 vCPUs (Intel Xeon).", "Together these used 6.6 vCPU-hours."]}}